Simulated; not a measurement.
{"series": "Ions by the loss of NHMe from Zr(NHMe)X3, in the gas", "what_changes": "the ligand X", "about": "These values are gathered from the members' own records, and the series may have further members that aren't given here. A pair of members is compared in the methods that have both. The methods disagree on it if two put it in opposite orders, each by more than any stated margin, and it's otherwise too close to tell if one is within that margin. Signs are counted likewise. A percentage is null where the mean size is within the margin. Agreement between methods doesn't show that they're right.", "quantities": [{"quantity": "the threshold at 0 K of dissociative attachment, with the electron on what is lost, in eV", "methods_and_checks": ["A threshold is the least energy that an electron has to bring for the parts at rest, with no barrier or resonance calculated, and a negative one means that the step gives out energy. Single points in PySCF, in a triple-zeta basis with diffuse functions (quadruple zeta for CCSD(T)), on ωB97X-D3(BJ) structures, with a shared spin–orbit shift and, unless the value is vertical, zero-point energy. A member may never have been made. Each ion has the lowest form that any start reached. Other isomers weren't searched for, and may lie lower. Thresholds of attachment aren't checked against measurements."], "members": [{"member": "e⁻ + ZrCl3(NHMe) → ZrCl3 + NHMe⁻ (X = Cl)", "ωB97M-V": 3.62, "PBE0-D3(BJ)": 3.67, "r²SCAN-D4": 3.63, "B2GP-PLYP-D3(BJ)": 3.77, "CCSD(T)": 3.67}, {"member": "e⁻ + Zr(NHMe)(NMe2)3 → Zr(NMe2)3 + NHMe⁻ (X = NMe2, dimethylamido)", "ωB97M-V": 3.61, "PBE0-D3(BJ)": 3.57, "r²SCAN-D4": 3.47, "B2GP-PLYP-D3(BJ)": 3.68}, {"member": "e⁻ + Zr(NHMe)(OMe)3 → Zr(OMe)3 + NHMe⁻ (X = OMe, methoxo)", "ωB97M-V": 3.47, "PBE0-D3(BJ)": 3.46, "r²SCAN-D4": 3.38, "B2GP-PLYP-D3(BJ)": 3.55}], "agreement": {"margin": 0.05, "all methods": {"on_each_member's_sign": {"agree": 3, "disagree": 0}, "on_each_pair's_order": {"agree": 2, "disagree": 0, "too_close_to_tell": 1}}, "PBE0-D3(BJ) against ωB97M-V": {"on_each_member's_sign": {"agree": 3, "disagree": 0}, "on_each_pair's_order": {"agree": 2, "disagree": 0, "too_close_to_tell": 1}, "mean_difference": 0.0, "mean_absolute_difference_as_percent_of_the_mean_size": 0.9, "mean_absolute_difference_in_changes_between_members_as_percent_of_their_mean_size": 60.0}, "r²SCAN-D4 against ωB97M-V": {"on_each_member's_sign": {"agree": 3, "disagree": 0}, "on_each_pair's_order": {"agree": 2, "disagree": 0, "too_close_to_tell": 1}, "mean_difference": -0.0733, "mean_absolute_difference_as_percent_of_the_mean_size": 2.2, "mean_absolute_difference_in_changes_between_members_as_percent_of_their_mean_size": 100.0}, "B2GP-PLYP-D3(BJ) against ωB97M-V": {"on_each_member's_sign": {"agree": 3, "disagree": 0}, "on_each_pair's_order": {"agree": 2, "disagree": 0, "too_close_to_tell": 1}, "mean_difference": 0.1, "mean_absolute_difference_as_percent_of_the_mean_size": 2.8, "mean_absolute_difference_in_changes_between_members_as_percent_of_their_mean_size": 53.3}}}, {"quantity": "the threshold at 0 K of dissociative ionisation, in eV", "methods_and_checks": ["A threshold is the least energy that an electron has to bring for the parts at rest, with no barrier or resonance calculated, and a negative one means that the step gives out energy. Single points in PySCF, in a triple-zeta basis with diffuse functions (quadruple zeta for CCSD(T)), on ωB97X-D3(BJ) structures, with a shared spin–orbit shift and, unless the value is vertical, zero-point energy. A member may never have been made. Each ion has the lowest form that any start reached. Other isomers weren't searched for, and may lie lower. The check that follows covers only the members that are marked as within it. On 16 measured thresholds of dissociative ionisation (of halomethanes, three hydrides and three carbonyls), ωB97M-V is off by a mean of 0.25 eV (2.1%), which passes the limit of 3% that was set beforehand, as do its trends."], "members": [{"member": "e⁻ + ZrCl3(NHMe) → ZrCl3⁺ + NHMe + 2 e⁻ (X = Cl)", "ωB97M-V": 11.89, "PBE0-D3(BJ)": 11.75, "r²SCAN-D4": 11.65, "B2GP-PLYP-D3(BJ)": 11.95, "CCSD(T)": 11.99}, {"member": "e⁻ + Zr(NHMe)(NMe2)3 → Zr(NMe2)3⁺ + NHMe + 2 e⁻ (X = NMe2, dimethylamido)", "ωB97M-V": 9.17, "PBE0-D3(BJ)": 8.98, "r²SCAN-D4": 8.87, "B2GP-PLYP-D3(BJ)": 9.1}, {"member": "e⁻ + Zr(NHMe)(OMe)3 → Zr(OMe)3⁺ + NHMe + 2 e⁻ (X = OMe, methoxo)", "ωB97M-V": 9.73, "PBE0-D3(BJ)": 9.6, "r²SCAN-D4": 9.5, "B2GP-PLYP-D3(BJ)": 9.72}], "agreement": {"margin": 0.05, "all methods": {"on_each_member's_sign": {"agree": 3, "disagree": 0}, "on_each_pair's_order": {"agree": 3, "disagree": 0}}, "PBE0-D3(BJ) against ωB97M-V": {"on_each_member's_sign": {"agree": 3, "disagree": 0}, "on_each_pair's_order": {"agree": 3, "disagree": 0}, "mean_difference": -0.153, "mean_absolute_difference_as_percent_of_the_mean_size": 1.5, "mean_absolute_difference_in_changes_between_members_as_percent_of_their_mean_size": 2.2}, "r²SCAN-D4 against ωB97M-V": {"on_each_member's_sign": {"agree": 3, "disagree": 0}, "on_each_pair's_order": {"agree": 3, "disagree": 0}, "mean_difference": -0.257, "mean_absolute_difference_as_percent_of_the_mean_size": 2.5, "mean_absolute_difference_in_changes_between_members_as_percent_of_their_mean_size": 2.6}, "B2GP-PLYP-D3(BJ) against ωB97M-V": {"on_each_member's_sign": {"agree": 3, "disagree": 0}, "on_each_pair's_order": {"agree": 3, "disagree": 0}, "mean_difference": -0.00667, "mean_absolute_difference_as_percent_of_the_mean_size": 0.5, "mean_absolute_difference_in_changes_between_members_as_percent_of_their_mean_size": 4.8}}}, {"quantity": "the threshold at 0 K of dissociative attachment, with the electron on what remains, in eV", "methods_and_checks": ["A threshold is the least energy that an electron has to bring for the parts at rest, with no barrier or resonance calculated, and a negative one means that the step gives out energy. Single points in PySCF, in a triple-zeta basis with diffuse functions (quadruple zeta for CCSD(T)), on ωB97X-D3(BJ) structures, with a shared spin–orbit shift and, unless the value is vertical, zero-point energy. A member may never have been made. Each ion has the lowest form that any start reached. Other isomers weren't searched for, and may lie lower. Thresholds of attachment aren't checked against measurements."], "members": [{"member": "e⁻ + ZrCl3(NHMe) → ZrCl3⁻ + NHMe (X = Cl)", "note": "The methods disagree on the spin of ZrCl3⁻: the triplet is lower in PBE0-D3(BJ), by up to 0.02 eV. The relaxed ZrCl3⁻ is taken as the singlet in every method. In the reference determinant of B2GP-PLYP-D3(BJ), ZrCl3⁻ is a mixture of spins (⟨S²⟩ is 0.62, against 0.00 for a pure singlet), which makes B2GP-PLYP-D3(BJ) less sure.", "ωB97M-V": 2.59, "PBE0-D3(BJ)": 2.65, "r²SCAN-D4": 2.59, "B2GP-PLYP-D3(BJ)": 2.83, "CCSD(T)": 2.66}, {"member": "e⁻ + Zr(NHMe)(NMe2)3 → Zr(NMe2)3⁻ + NHMe (X = NMe2, dimethylamido)", "ωB97M-V": 3.92, "PBE0-D3(BJ)": 3.76, "r²SCAN-D4": 3.65, "B2GP-PLYP-D3(BJ)": 3.83}, {"member": "e⁻ + Zr(NHMe)(OMe)3 → Zr(OMe)3⁻ + NHMe (X = OMe, methoxo)", "ωB97M-V": 3.61, "PBE0-D3(BJ)": 3.52, "r²SCAN-D4": 3.46, "B2GP-PLYP-D3(BJ)": 3.6}], "agreement": {"margin": 0.05, "all methods": {"on_each_member's_sign": {"agree": 3, "disagree": 0}, "on_each_pair's_order": {"agree": 3, "disagree": 0}}, "PBE0-D3(BJ) against ωB97M-V": {"on_each_member's_sign": {"agree": 3, "disagree": 0}, "on_each_pair's_order": {"agree": 3, "disagree": 0}, "mean_difference": -0.0633, "mean_absolute_difference_as_percent_of_the_mean_size": 3.1, "mean_absolute_difference_in_changes_between_members_as_percent_of_their_mean_size": 16.5}, "r²SCAN-D4 against ωB97M-V": {"on_each_member's_sign": {"agree": 3, "disagree": 0}, "on_each_pair's_order": {"agree": 3, "disagree": 0}, "mean_difference": -0.14, "mean_absolute_difference_as_percent_of_the_mean_size": 4.2, "mean_absolute_difference_in_changes_between_members_as_percent_of_their_mean_size": 20.3}, "B2GP-PLYP-D3(BJ) against ωB97M-V": {"on_each_member's_sign": {"agree": 3, "disagree": 0}, "on_each_pair's_order": {"agree": 3, "disagree": 0}, "mean_difference": 0.0467, "mean_absolute_difference_as_percent_of_the_mean_size": 3.4, "mean_absolute_difference_in_changes_between_members_as_percent_of_their_mean_size": 24.8}}}]}